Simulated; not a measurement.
{"formula": "Ti5Te4", "space_group": "I4/m", "property": "a calculation that gave no result", "of": {"calculation": "a calculation of masses in HSE06", "settings": {"carriers": "both"}}, "method": {"name": "a calculation of masses in HSE06, for the crystal as relaxed in r²SCAN", "program": "dft"}, "caution": "The crystal's structure or ground state is in some doubt; see the notes after the results.", "structure": {"cell": {"a": 10.304, "c": 3.928}, "sites": [["Ti", "2a", 0, 0, 0], ["Ti", "8h", 0.3184, 0.3927, 0], ["Te", "8h", 0.0684, 0.2723, 0]], "relaxed_in": "r²SCAN", "starting_structure": "a measured one from the Crystallography Open Database"}, "ground_state": {"method": "r²SCAN", "program": "dft", "energy_above_hull_meV_per_atom": 0, "magnetic_order": "antiferromagnetic"}, "notes_on_the_results": {"notes": ["It was stopped before it finished.", "The remaining notes are on the crystal's structure and ground state.", "Its volume ends 7% larger than in the measured structure from which it began, which is beyond the usual error.", "Only some starts reach its moments, and DFT often gives such a metal moments that the real one lacks, so this one's may not be real.", "In its magnetic order, a distortion strains the crystal by up to 1.6% and shifts atoms by up to 0.07 Å, which is averaged out in the structure that is given."]}, "run_times": {"this_calculation": ["HSE06 single point with band energies, 387 runs (18 atoms, 36 k-points, spin-polarised): from 8.0 min to 42 min (both of those: bands at 8 k-points) on 32 vCPUs, summing to 85 h."]}}